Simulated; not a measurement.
{"formula": "Ca2C", "space_group": "P4/mmm", "property": "orbital make-up of the electronic states", "method": {"name": "r²SCAN, with Löwdin's projections of the states", "program": "our DFT code", "known_error": "In our tests on 61 crystals, our DFT code and VASP agreed within 0.05 eV on a centre and 1 point on a share nine times in ten, but another choice of orbitals often changes a share by 10 to 60% of itself, and typically moves a centre by 0.1 eV, or by 0.3 for an early metal's d and 0.7 for a metal's p."}, "notes": ["Our DFT code projects the states on free atoms' orbitals, made orthogonal by Löwdin's method, and our own script averages over energy, so counts and shares are approximate.", "A shell's centre is the mean energy of the middle 80% of its filled states, over all its element's atoms, and its marks are the means around their 10% and 90% points. Its count includes its share of the bonds, so a formally empty shell has one too.", "Energies are from the Fermi level, and states are counted down to −17 eV. A shell may have gaps between its marks, so its centre is a mean and needn't be a level. Weight in a distant band can pull a mark far out, and the centre too.", "Densities of states are of both spins, and are converged to about 5%, except beside narrow peaks and in dips. Those at the Fermi level are averaged over about 0.1 eV, so beside a steep edge they take in its tail.", "The rest of the states lies in shells that aren't named, such as most elements' outer s, or in no orbital, as between the atoms. Most metals' empty p shells aren't projected on, so their neighbours' counts and shares take in part of that weight.", "The empty d shell of Ca is projected on for the shares, and not for the counts.", "The d shell of Ca is wide enough to take in part of the neighbours' states, so its weight at the Fermi level can be too high."], "values": {"filled_shells": {"C 2p": {"electrons_per_atom": 3.5, "centre_eV": -4.44, "lower_mark_eV": -8.9, "upper_mark_eV": -1.9}}, "states_at_the_fermi_level_per_eV_per_atom": 0.85, "mean_states_per_eV_per_atom_in_ranges_from_the_fermi_level": {"−1.5 to 0 eV": 0.49, "−0.3 to 0 eV": 0.9, "0 to 0.3 eV": 0.65, "0 to 1.5 eV": 0.8}, "shares_at_the_fermi_level_percent": {"Ca 3d": 67, "C 2p": 13, "the rest": 20}, "states_at_the_fermi_level_per_eV_per_atom_of_its_element": {"Ca 3d": 0.86, "C 2p": 0.32}}, "structure": {"cell": {"a": 3.743, "c": 12.15}, "sites": [["Ca", "1a", 0, 0, 0], ["Ca", "1b", 0, 0, 0.5], ["Ca", "2h", 0.5, 0.5, 0.2458], ["C", "2h", 0.5, 0.5, 0.447]], "relaxed_in": "r²SCAN", "starting_structure": "a calculated one from the Open Quantum Materials Database"}, "ground_state": {"method": "r²SCAN", "program": "our DFT code", "energy_above_hull_meV_per_atom": 87, "magnetic_order": "none"}, "notes_on_the_results": {"notes": ["Within 1.5 eV of the Fermi level the density of states, per eV and atom and averaged over about 0.1 eV, is highest (1.22) at +1.15 eV. Within 1.5 eV of the Fermi level it is lowest (0.24) at the lower end of that range."]}, "run_times": {"this_property": ["Our DFT code, r²SCAN single point with density of states, 2 runs (6 atoms, 300 k-points, 1,944-point k-mesh for the density of states): 23 to 25 s each on 4 vCPUs (AMD EPYC).", "Of these, the runs added for the analysis of the shells (methods run: r²SCAN) used 92 vCPU-seconds.", "Of these, the runs added for the analysis of the Fermi level (methods run: r²SCAN) used 1.7 vCPU-minutes.", "A calculation may also rest on runs that weren't added for it."]}}